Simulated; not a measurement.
{"fragment": "CH3CHCHC(CH3)O", "formula": "C5H8O", "face": "NiAl(100)", "about": "Part of a network of reactions for the thermal atomic layer deposition of NiAl on itself. The slab was cut from the crystal at rev-vdW-DF2's lattice (a = 2.881 Å), and is 8.6 Å thick, with its lowest 57% of atoms held and Al outermost. In rev-vdW-DF2 its surface energy is 26% above that of the lowest face that was tried, (110), at chemical potentials midway between those of the film's equilibria with its two neighbouring solids. In rev-vdW-DF2's tests of this slab with Cl, CO and an adatom, a finer k-mesh than the energies' moved an energy of adsorption by up to 0.02 eV (1.4%), a wider cell (where the site was the same) by 0.007 eV (0.4%), and more held layers by 0.03 eV (1.9%), where the percentages are of those energies' mean size.", "method": "Plane-wave PAW DFT. rev-vdW-DF2 made the structures and vibrations, from starts that learned potentials proposed, and r²SCAN+rVV10, optB88-vdW and RPBE are single points on those structures. optB88-vdW is close kin to rev-vdW-DF2, so their agreement shows little, and RPBE has no dispersion, so it binds large fragments too weakly. A star marks what is adsorbed. Each fragment is alone in its cell on a clean face, where a film that grows is crowded and rough. Energies are electronic, with no zero-point energy unless they say so. The slab is Al48Ni36, with its lowest 48 atoms held, in a cell of 1.00 nm² by 25 Å, with a dipole correction. Its k-mesh is 2×2 shifted for structures and 3×3 shifted for energies, which are extrapolated from a Gaussian smearing of 0.2 eV. Each energy had a search for lower electronic states. rev-vdW-DF2's also tested for a magnet, and the other methods have spin only where it found one. Free molecules and solids were relaxed in rev-vdW-DF2 too, in cells and meshes of their own, and each method has one cutoff for them and the slab. Atoms count as bonded within 1.22 times the sum of their covalent radii plus 0.1 Å, and hollows of different stacking aren't told apart. Wavenumbers are with the slab held still, so by the reduced mass the stretch of a bond to one of its atoms is too low, by up to about half where that atom is much the lighter.", "search": "The learned potential PET-MAD relaxed 112 starts, which were made by docking it at random sites. It then tried 96 changes to the lowest. Another learned potential relaxed 144 more starts. DFT relaxed 5 of the proposed structures.", "known_errors": ["Against 9 binding energies of H, O and small molecules on Ru, Rh and Ir, derived from measurements, the mean absolute error was 0.33 eV (29% of the mean size) in rev-vdW-DF2, 0.49 (43%) in r²SCAN+rVV10, 0.33 (29%) in optB88-vdW and 0.29 (25%) in RPBE. In rev-vdW-DF2, all of them were too strong. RPBE's error is mostly that of NH₃ and two alkanes, which it binds too weakly or not at all. In rev-vdW-DF2, 7 differences between them of over 0.2 eV (0.61 on average) were 25% off, and 100% had the right sign. So rev-vdW-DF2 missed our pass mark (0.2 eV and 25%, with differences under 50% off and 85% right in sign). Trends between faces are barely tested. No measured case had a halogen, a precursor or a large ligand, or was on Mo or a compound.", "A random 75 early fragments were searched again, about three times as hard and from another seed. In rev-vdW-DF2 that found a state over 0.1 eV lower (3% of a mean formation energy) in 6 of them, by at most 0.8 eV. The larger ones among them had had about 50 to 65 starts on PET-MAD, where later ones have 112."], "adsorption_energy_eV": {"reaction": "CH3CHCHC(CH3)O(g) → CH3CHCHC(CH3)O*", "rev-vdW-DF2": -3.36, "r²SCAN+rVV10": -3.65, "optB88-vdW": -3.45, "RPBE": -2.1, "range": "1.55 eV, 49% of their mean size (0.29 eV without RPBE)", "signs": "agree"}, "formation_energy_eV": {"reaction": "5 CH4(g) + H2O(g) → CH3CHCHC(CH3)O* + 7 H2(g)", "rev-vdW-DF2": 2.04, "r²SCAN+rVV10": 2.43, "optB88-vdW": 1.86, "RPBE": 3.86, "range": "2.00 eV, 79% of their mean size (0.57 eV without RPBE)", "signs": "agree"}, "desorption": {"about": "Whole, by detailed balance with an ideal gas, assuming that every collision sticks with no barrier, on 15 sites a nm². It may react sooner. The adsorbate's atoms vibrate harmonically on a rigid slab, with imaginary modes and those under 50 cm⁻¹ raised to that, which understates the entropy of what is loosely bound.", "°C": [200, 300, 400], "rev-vdW-DF2_zero_point_change_on_adsorbing_eV": 0.02, "free_energy_of_adsorption_at_10_Pa_eV": {"rev-vdW-DF2": [-1.89, -1.59, -1.29], "r²SCAN+rVV10": [-2.18, -1.88, -1.58], "optB88-vdW": [-1.98, -1.68, -1.38], "RPBE": [-0.63, -0.33, -0.03]}, "log10_rate_constant_per_s": {"rev-vdW-DF2": [-16.2, -10.1, -5.8], "r²SCAN+rVV10": [-19.3, -12.6, -7.9], "optB88-vdW": [-17.1, -10.8, -6.4], "RPBE": [-2.8, 1.0, 3.6], "range": [16.5, 13.6, 11.5], "range_without_RPBE": [3.1, 2.5, 2.1]}}, "in_rev-vdW-DF2": {"bonded": "C to 1 Al (×2); O to 1 Al", "bonds_to_the_slab_Å": {"C5–Al(s)": [2.04], "C7–Al(s)": [2.34], "O14–Al(s)": [1.82]}, "own_bonds_Å": {"C1–C5": 1.53, "C5–C7": 1.51, "C7–C9": 1.4, "C9–C10": 1.5, "C9–O14": 1.33}, "bader_charge_e": -1.62, "bader_charges_e": {"C1": 0.03, "C5": -0.55, "C7": -0.33, "C9": 0.59, "C10": 0.01, "O14": -1.35}, "work_function_eV": {"clean": 4.22, "with_it": 3.78}, "largest_move_of_a_slab_atom_Å": 0.15, "wavenumbers_cm-1": "75 83 96 139 176 188 210 244 268 354 376 447 477 569 594 825 870 906 923 979 992 1031 1074 1106 1190 1241 1334 1343 1353 1404 1411 1424 1439 1484 2862 2888 2910 2942 2962 2973 3015 3026", "poses_and_their_eV_above_it_on_the_structures_mesh": [["C to 1 Al (×2); O to 1 Al", 0.0], ["C to 1 Al (×2); O to 1 Al", 0.04], ["C to 1 Al (×3); O to 1 Al", 0.3], ["C to 1 Al (×3); O to 2 Al", 0.34], ["C to 1 Al (×3); O to 1 Al", 0.34]], "structure_Å": "C1 0.00 0.00 3.04; H2 0.36 0.02 4.09; H3 -0.86 0.69 2.96; H4 -0.39 -1.02 2.84; C5 1.10 0.38 2.05; H6 1.45 1.41 2.26; C7 2.30 -0.53 2.22; H8 2.08 -1.50 2.68; C9 3.63 -0.13 2.32; C10 4.64 -0.97 3.06; H11 5.60 -0.98 2.53; H12 4.81 -0.49 4.04; H13 4.29 -1.99 3.23; O14 4.07 1.04 1.88; Al(s) 0.49 0.46 0.10; Al(s) 2.83 -1.18 0.03; Al(s) 4.39 1.28 0.10"}, "run_times": ["a search for a fragment's poses with the learned potential PET-MAD (98 atoms): 594 s on 16 vCPUs (AMD EPYC).", "relaxations with a learned potential, and not DFT (98 atoms): 25 s on one shared H100.", "rev-vdW-DF2 relaxation of a slab, 6 runs (84 to 98 atoms): 52 to 294 s each on 16 vCPUs (AMD EPYC, Intel Xeon).", "rev-vdW-DF2 single point on a slab, with a search for lower electronic states, 3 runs (84 to 98 atoms): 25 to 833 s each on 16 vCPUs (AMD EPYC, Intel Xeon).", "r²SCAN+rVV10 single point on a slab, with a search for lower electronic states, 2 runs (84 to 98 atoms): 163 to 214 s each on 16 vCPUs (Intel Xeon).", "optB88-vdW single point on a slab, with a search for lower electronic states, 2 runs (84 to 98 atoms): 37 to 100 s each on 16 vCPUs (AMD EPYC, Intel Xeon).", "RPBE single point on a slab, with a search for lower electronic states, 2 runs (84 to 98 atoms): 58 to 108 s each on 16 vCPUs (Intel Xeon).", "rev-vdW-DF2 force constants of an adsorbate by finite differences in the DFT code, 3 runs (98 atoms): 681 to 1,268 s each on 16 vCPUs (AMD EPYC, Intel Xeon)."]}